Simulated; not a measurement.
{"material": "amorphous HfMgO₃ on monolayer WSe₂", "family": "amorphous insulators on monolayer channels", "design": {"channel": "WSe2", "host": "Hf", "guest": "Mg", "share": 0.5, "nitrogen": 0}, "what": "band alignment of amorphous HfMgO₃ and monolayer WSe₂, as the mean of 16 stacks", "method": "A stack is periodic, with one perfect trigonal prismatic sheet of 12 formula units between the two faces of a film of the insulator. The film was melted and quenched alone by the learned potential PET-MAD, with every mass set to 25 u, and four hydrogens on each face, which extra anions balance (two H₂O in an oxide). Restraints kept it within 21 Å, the anions apart, and each hydrogen on an anion near its face. That potential, with D3's dispersion, laid the sheet on the film and set the stack's height. Then r²SCAN+rVV10 relaxed its atoms for up to about eight steps at Γ, and r²SCAN at one other k-point lined up the sheet and the film's middle by the potentials at their atoms. The insulator's edges are medians over 6 cells of the glass alone, which PET-MAD quenched and r²SCAN relaxed. They are from PBE0 with 1/ε∞ of exact exchange, in one snapshot of PET-MAD's zero-point and 300 K vibrations. The sheet is cut from the 2H crystal, as r²SCAN+rVV10 relaxes that. Its edges are the free sheet's in HSE06, each moved as spin–orbit coupling moves r²SCAN's. The code is our DFT code, but for the crystal, the spin–orbit shifts and the glass's ε∞, which are VASP's. The optical permittivity is from r²SCAN in VASP.", "check_against_measurements": {"summary": "This method failed its check, against 20 barriers for holes by photoemission on MoS₂ and WS₂ of one or more layers. A change of insulator was 1.31 eV off (root mean square), where 0.5 was allowed and predicting no change gives 1.28. The values were 1.0 eV off, and the worst, one each of TiO₂ and ZnO, 2.5 eV. Three changes of channel on silica were 0.95 eV off, against 0.57. Six conduction edges by internal photoemission were from 0.4 eV too low to 1.4 eV too high. These figures are from before hydrogen was tethered to the anions in the melt. The channel's gap, which the barrier for electrons subtracts, is unchecked, as are the density, the permittivity and the bonds.", "properties": {}}, "caveats": ["The barriers rest on the dipoles of the film's faces, which the potential and the assumed amount of hydrogen set, and the standard errors leave that out. The potential feels no long-range field, and nothing keeps a film unpolarised. So a stack's barriers are for the film's middle, between faces whose own can differ by 2 eV. An insulator that is grown on a sheet may meet it quite differently, and its screening of the sheet's gap isn't included.", "A stack has a gap if r²SCAN gives it over 0.3 eV at its one k-point. The others are averaged in, and the mean is unsound if they are the majority.", "By our own rule, a cell is partly crystallised if its cations' strongest Bragg peak is over half a perfect crystal's. Glassy ones have 0.15 to 0.4 of it, and some lie between.", "The hybrid's gaps of these glasses can miss those of real films by about 2 eV either way. Silica's is 9.9 eV against a measured 8.9 (Afanas'ev and Stesmans, 2000).", "The quick quench leaves defects in some films, such as molecules of water, or silicon with under four anions."], "percent_of_stacks_with_a_gap": 100.0, "channel_gap_ev": 1.763, "values": {"electron_barrier_ev": 2.157, "hole_barrier_ev": 2.246, "insulator_gap_ev": 6.166, "density_g_cm3": 6.857, "optical_permittivity": 3.622}, "standard_errors_of_sampling": {"electron_barrier_ev": 0.071, "hole_barrier_ev": 0.067, "insulator_gap_ev": 0.046, "density_g_cm3": 0.047, "optical_permittivity": 0.016}, "standard_deviation_between_stacks_ev": 0.22, "with_the_glass_edges_from": {"r2scan": {"electron_barrier_ev": 1.611, "hole_barrier_ev": 1.138}, "hse06": {"electron_barrier_ev": 1.874, "hole_barrier_ev": 1.885}, "dielectric_dependent_pbe0_at_rest": {"electron_barrier_ev": 2.31, "hole_barrier_ev": 2.448}}, "partly_crystallised_but_counted_with_the_rest": {"stacks": "0 of 16", "cells_of_the_glass": "0 of 6"}, "estimate_for_four_sheets": {"how": "No such stack was calculated. Four free sheets' edges are placed by the potentials at their outermost sheet's atoms, in the monolayer's line-up. They are from a 6×6 k-mesh, which can widen the gap by about 0.1 eV.", "electron_barrier_ev": 2.273, "hole_barrier_ev": 2.303, "channel_gap_ev": 1.59}, "definitions": "The barrier for holes is the channel's valence edge less the insulator's, and that for electrons is the insulator's conduction edge less the channel's. By our own rule, the glass's valence edge passes over one filled level for every 20 anions, which in oxides usually puts it 0.2 to 0.7 eV under the highest, and with nitrogen can put it further. Its conduction edge passes over up to as many empty levels that are spread over fewer than ten atoms.", "run_times": ["r²SCAN and HSE06 on the channel in our DFT code, 2 runs (3 to 12 atoms): 24 to 45 s each on 16 vCPUs (AMD EPYC, Intel Xeon).", "melt, quench and vibrations of the glass with PET-MAD, 6 runs (110 atoms): 1,648 to 2,528 s each on 4 vCPUs (AMD EPYC).", "r²SCAN relaxation of the glass in our DFT code, 6 runs (110 atoms): 123 to 495 s each on 16 vCPUs (AMD EPYC, Intel Xeon).", "levels of the glass in our DFT code, once with HSE06 and twice with dielectric-dependent PBE0, 6 runs (110 atoms): 381 to 506 s each on 16 vCPUs (AMD EPYC).", "melt and quench of the film with PET-MAD, 16 runs (142 atoms): 811 to 3,202 s each on 4 vCPUs (AMD EPYC, Intel Xeon).", "relaxation of the sheet on the film with PET-MAD and D3, 16 runs (178 atoms): 383 to 1,352 s each on 4 vCPUs (AMD EPYC).", "r²SCAN+rVV10 relaxation of the stack in our DFT code, 16 runs (178 atoms): 99 to 812 s each on 16 vCPUs (AMD EPYC, Intel Xeon)."]}